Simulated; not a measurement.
{"formula": "K2VTe3", "space_group": "P-1", "property": "magnetic ground state among collinear orders", "method": {"name": "r²SCAN+rVV10", "program": "dft", "known_error": "On insulators without a U in our tests, it told rightly whether a magnet has a net moment or is an antiferromagnet in 124 of 135, missed measured ordered moments by 0.4 μB on average, and gave an order to 9 of 22 that really have none. Its competing phases and elements may have used any of our builds. Put on one zero, their energies agreed within 0.13 meV per atom in nine of ten, but about one magnetic run in fifty ended in another state."}, "notes": ["The moments are spins alone, and a site's is that within a sphere whose radius is about 0.4 of its atom's shortest bond.", "A label such as Te1 counts that element's sites, in the structure's order.", "The values with spin–orbit coupling rest on a further run, with no atom moved and the spins started along c. All the others leave it out.", "Without a U, the gap in r²SCAN+rVV10 of a compound with moments on an open d shell can be several times too narrow."], "caution": "Some of these results are doubtful; see the notes after them.", "structure": {"cell": {"a": 7.316, "b": 7.628, "c": 9.043, "alpha": 73.57, "beta": 70.87, "gamma": 69.73}, "sites": [["K", "2i", 0.0905, 0.1837, 0.1374], ["K", "2i", 0.3757, 0.5238, 0.3144], ["V", "2i", 0.3683, 0.0508, 0.6753], ["Te", "2i", 0.136, 0.3706, 0.7216], ["Te", "2i", 0.2763, 0.9169, 0.4842], ["Te", "2i", 0.3856, 0.8125, 0.9274]], "relaxed_in": "r²SCAN+rVV10", "starting_structure": "a calculated one from the Open Quantum Materials Database"}, "values": {"magnetic_order": "antiferromagnetic", "kind_of_order_is_decided_in_this_method": true, "net_moment_μB_per_formula_unit": 0.0, "site_moments_μB": {"V": [0.87, -0.87], "Te1": [0.05, -0.05], "Te3": [0.05, -0.05]}, "with_spin_orbit": {"sizes_of_spin_moments_μB": {"V": 0.89}}, "without_it_on_the_same_k_points": {"sizes_of_spin_moments_μB": {"V": 0.87}}, "list_of_orders": [{"order": "the ground state's order (spins opposed in all of the V–V pairs at 3.27 Å, none at 6.62 Å, none at 6.71 Å and 1/3 at 7.27 Å)", "energy_meV_per_magnetic_atom": -12.5}, {"order": "spins opposed in all of the V–V pairs at 3.27 Å, none at 6.62 Å, none at 6.71 Å and none at 7.27 Å", "energy_meV_per_magnetic_atom": -12.3}, {"order": "spins opposed in all of the V–V pairs at 3.27 Å, all at 6.62 Å, all at 6.71 Å and 1/3 at 7.27 Å", "energy_meV_per_magnetic_atom": -11.8}, {"order": "spins opposed in all of the V–V pairs at 3.27 Å, all at 6.62 Å, all at 6.71 Å and none at 7.27 Å", "energy_meV_per_magnetic_atom": -11.7}, {"order": "parallel spins (1.3 μB on V)", "energy_meV_per_magnetic_atom": 0}]}, "ground_state": {"method": "r²SCAN+rVV10", "program": "dft", "energy_above_hull_meV_per_atom": 39}, "notes_on_the_results": {"notes": ["By their coarse meshes of k-points, the list's energies can be several meV off.", "Spins are opposed in all of the V–V pairs at 3.27 Å. The spins form (001) layers 2.9 to 5.4 Å apart, two up and two down.", "This is the lowest state found from 17 collinear starts. The list's distances and energies, per V, are from rougher runs with fewer k-points, on the structure relaxed from parallel spins. With the two compared states relaxed and with the full k-points, this state lies 27 meV per V below parallel spins. The list leaves out further states, from −11.6 up. In the list, the state at 0 is a metal.", "This order ends lower than in the list, after a relaxation that strains the crystal by up to 1.5% and shifts atoms by up to 0.09 Å."]}}